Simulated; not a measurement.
{"material": "amorphous Al₇₉Ti₁₄La₇ oxide", "nominal_atomic_percent": {"Al": 30.74, "La": 2.72, "O": 61.09, "Ti": 5.45}, "how_its_cells_were_made": "The learned potential PET-MAD-S 1.6 cooled 6 melts of about 100 atoms (starting temperature 3000 to 3400 K) at 65 to 74 K/ps, with its pressure corrected to DFT's, to 45% of their starting temperature, and then to 300 K in a few ps. VASP, in r²SCAN+rVV10 without spin, then relaxed each glass's atoms and volume at 0 K. Springs kept the hot anions from pairing. So fast a quench leaves more disorder than a real glass has, and the composition may really crystallise or unmix.", "cell": "Number 3 of 6. One cell's values scatter about the glass's.", "atoms_in_the_cell": {"Al": 31, "La": 3, "O": 61, "Ti": 5}, "structure": {"method": "A learned potential's quench, last relaxed in r²SCAN+rVV10 by our DFT code.", "cubic_cell_side_angstrom": 10.382, "positions_angstrom": {"Al": [[9.52, 7.58, 10.2], [3.89, 2.15, 5.96], [9.16, 3.76, 10.15], [1.18, 6.96, 7.8], [1.2, 0.49, 1.95], [5.74, 6.54, 6.15], [1.95, 4.18, 9.53], [7.01, 1.42, 5.58], [5.85, 10.28, 10.3], [7.4, 1.93, 8.6], [7.5, 7.29, 3.7], [9.91, 8.51, 2.58], [0.33, 9.55, 8.82], [0.89, 1.62, 9.61], [3.63, 5.56, 0.72], [1.53, 1.87, 4.85], [5.47, 9.32, 5.0], [8.12, 3.88, 2.81], [2.26, 8.0, 3.25], [6.99, 10.1, 2.78], [2.43, 9.31, 6.24], [8.68, 1.13, 1.09], [5.23, 10.11, 7.5], [6.47, 4.15, 5.23], [5.59, 5.13, 2.81], [0.43, 5.47, 1.82], [4.13, 7.75, 8.44], [9.8, 1.24, 6.7], [9.32, 1.0, 3.71], [3.32, 0.11, 10.29], [3.07, 5.11, 6.87]], "La": [[6.34, 5.42, 9.1], [9.41, 4.58, 6.57], [4.63, 1.91, 2.42]], "O": [[9.19, 4.59, 1.33], [10.2, 0.92, 8.35], [8.28, 2.21, 10.1], [2.63, 7.84, 7.49], [0.72, 1.2, 3.47], [1.78, 5.26, 0.57], [6.38, 10.3, 6.16], [7.57, 0.82, 4.06], [6.89, 0.59, 1.24], [0.06, 1.07, 0.74], [8.98, 10.04, 2.4], [8.48, 4.43, 8.7], [3.79, 4.66, 2.37], [8.84, 2.26, 2.48], [0.33, 2.57, 5.96], [8.08, 3.63, 4.69], [2.46, 2.41, 9.25], [4.22, 9.19, 6.19], [1.75, 8.56, 4.81], [1.18, 9.11, 2.27], [8.11, 1.94, 6.94], [3.92, 7.71, 2.69], [4.52, 1.33, 7.44], [4.71, 1.37, 10.16], [2.56, 0.79, 5.82], [0.36, 3.37, 9.63], [9.81, 7.13, 1.46], [1.73, 5.27, 8.07], [4.29, 9.53, 8.9], [9.13, 7.94, 4.09], [6.11, 3.13, 8.67], [8.54, 8.76, 7.06], [1.56, 6.43, 2.92], [5.32, 10.27, 3.56], [6.74, 0.24, 8.73], [9.13, 9.29, 9.78], [10.31, 6.8, 6.55], [4.46, 6.1, 7.34], [2.27, 5.36, 5.37], [6.33, 3.54, 2.49], [5.52, 5.99, 1.22], [5.25, 5.31, 4.64], [6.33, 7.75, 4.99], [3.99, 7.1, 10.11], [8.2, 6.95, 9.26], [9.66, 0.16, 5.32], [3.0, 2.81, 4.39], [6.8, 8.34, 2.47], [3.9, 4.38, 9.75], [0.75, 9.33, 7.07], [0.57, 7.71, 9.24], [5.64, 2.55, 5.35], [3.63, 3.5, 7.06], [0.78, 4.15, 3.11], [2.73, 1.04, 1.41], [7.42, 5.65, 3.2], [4.49, 9.63, 1.0], [5.98, 7.86, 7.77], [6.46, 8.57, 10.27], [1.73, 10.28, 9.62], [6.97, 5.29, 6.55]], "Ti": [[4.29, 2.65, 8.78], [5.15, 7.92, 1.34], [9.86, 8.57, 5.9], [7.54, 8.59, 8.71], [2.34, 4.74, 3.7]]}}, "density": {"method": "The volume that VASP's r²SCAN+rVV10 gave after the learned potential's quench.", "known_error": "It was 4% from the measured density (root mean square) in 45 oxide glasses and dense films.", "g_per_cm3": 3.66}, "thermal_conductivity": {"method": "Calculated by the harmonic theory of Allen and Feldman, in r²SCAN+rVV10 without spin, by our plane-wave PAW DFT code. That relaxed the cell's atoms again at its volume, to 0.003 eV/Å, and found its force constants by perturbation theory, at 500 eV and Γ. They were interpolated to 4×4×4 wavevectors, with the long-ranged forces of the Born charges. A mode's diffusivity sums its couplings to the others by the heat flux, and we gave that sum's delta function a Gaussian's standard deviation of 1.4 meV, which is four spacings of the lower half of the modes. The modes have Bose–Einstein statistics, and the structure is frozen at every temperature. Anharmonicity, the long free paths of sound waves, any electrons' heat and a film's interfaces are left out.", "known_error": "It usually reads low, and it failed its check on films. For about 55 bulk oxide glasses at room temperature, it gave a median 0.8 of the measured value, and 0.65 to 1.1 for eight in ten. About a quarter of those were measured as diffusivities, which we multiplied by our own heat capacities. For 19 oxide and nitride films the median was 0.8 too, but that range was 0.5 to 1.6, and it predicted the changes between one laboratory's films no better than assuming none. In–Zn and In–Ga–Zn oxides read 0.45 to 0.75, and no oxide of Hf or Zr could be checked. Other temperatures are nearly unchecked, and the cold values can be much lower still, as Si₃N₄'s was at 100 K.", "at_300_k_w_per_m_k": 1.33, "along_x_y_and_z_at_300_k_w_per_m_k": [1.39, 1.25, 1.36], "by_temperature_w_per_m_k": {"100 K": 0.507, "150 K": 0.805, "200 K": 1.04, "250 K": 1.21, "300 K": 1.33, "400 K": 1.49, "500 K": 1.58, "600 K": 1.64}}, "dielectric_response": {"method": "Perturbation theory in r²SCAN+rVV10 by our DFT code, on a shifted 2×2×2 mesh, with the ions' part from the harmonic modes at Γ. One soft mode can dominate that part in a cell.", "known_error": "These weren't themselves checked against measurements. In 356 oxide cells both constants were a median 2% above those of a method in VASP, whose static constant erred by about 25% against measured oxides. That one was 1.6 to 1.8 times too high for five of nine films with much La or Zr, and only 0.4 to 0.6 of the four highest measured constants, those of Nb₂O₅, SrTa₂O₆, LaLuO₃ and a bismuth borate.", "electronic_dielectric_constant": 3.32, "static_dielectric_constant": 13.8, "mean_born_charges_e": {"Al": 2.85, "La": 4.07, "O": -2.03, "Ti": 4.66}}, "run_times": ["r²SCAN+rVV10 relaxation, perturbation theory with a field and Allen–Feldman sums in our DFT code (100 atoms): 392 s on 16 vCPUs (AMD EPYC)."]}